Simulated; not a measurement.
{"formula": "Lu4Zr3O12", "space_group": "P1", "property": "point defect", "of": {"defect": "interstitial O"}, "method": {"name": "r²SCAN supercell at one k-point, searched from several starting structures in PBEsol, corrected for its size, and set against HSE06's band edges", "program": "VASP 6.6.1, with our DFT code for the band edges and the permittivity, and pydefect 0.10.1 for the correction"}, "notes": ["Charges from 0 to −2 were calculated, in a supercell of 76 atoms whose images lie 9.6 Å apart. There, at one mean-value k-point, away from Γ, VASP relaxed eleven defect structures with PBEsol, and then, with r²SCAN, the best at each charge that the defect held. A relaxation stops, often at its first step in the second functional, once it is predicted to gain under 4 meV more in the first or 8 meV in the second, and that gain is counted. One that runs out of steps may have up to 50 meV left. The size correction (after Kumagai and Oba) uses a static permittivity of 19 to 23 by axis.", "Only its likeliest places were calculated, so a lower one may have been missed. Only the nearest neighbours are listed, so longer bonds may be left out.", "The remaining notes are on the crystal's structure and ground state.", "The gap in r²SCAN is typically 20 to 30% too narrow, by our tests."], "caution": "Some of these results are doubtful; see the notes after them.", "structure": {"cell": {"a": 6.299, "b": 6.316, "c": 6.323, "alpha": 99.11, "beta": 99.59, "gamma": 99.35}, "sites": [["Lu", "1a", 0, 0, 0], ["Lu", "1a", 0.0888, 0.5499, 0.2497], ["Lu", "1a", 0.5334, 0.2961, 0.1751], ["Lu", "1a", 0.7014, 0.8251, 0.469], ["Zr", "1a", 0.2505, 0.0791, 0.5487], ["Zr", "1a", 0.3924, 0.6916, 0.8607], ["Zr", "1a", 0.7807, 0.3843, 0.7216], ["O", "1a", 0.0733, 0.5954, 0.9026], ["O", "1a", 0.2138, 0.256, 0.2942], ["O", "1a", 0.3155, 0.7618, 0.544], ["O", "1a", 0.3358, 0.0069, 0.9359], ["O", "1a", 0.4482, 0.3698, 0.7642], ["O", "1a", 0.4697, 0.6304, 0.1752], ["O", "1a", 0.5707, 0.1211, 0.4586], ["O", "1a", 0.7136, 0.7542, 0.8036], ["O", "1a", 0.817, 0.5025, 0.442], ["O", "1a", 0.8163, 0.2733, 0.0268], ["O", "1a", 0.9744, 0.125, 0.6782], ["O", "1a", 0.9806, 0.8699, 0.2945]], "relaxed_in": "r²SCAN", "starting_structure": "a guess, made by putting other elements into another crystal's structure, and relaxing or resizing it with learned potentials"}, "values": {"stable_charges": null, "transition_levels": null, "formation_energy_with_fermi_level_at_valence_band_top_eV": null, "formation_energy_with_fermi_level_in_mid_gap_eV": null}, "ground_state": {"method": "r²SCAN", "program": "our DFT code", "energy_above_hull_meV_per_atom": 0, "magnetic_order": "none"}, "notes_on_the_results": {"notes": ["The band edges are HSE06's, by our DFT code, 6.0 eV apart. Aligned by the mean electrostatic potential, HSE06's valence-band top lies 0.89 eV below r²SCAN's, and its conduction-band bottom 0.39 eV above r²SCAN's, whose gap is 4.67 eV with the supercell's settings. Unless it is said below, a deep level stays put while those edges move, so its depth changes by that edge's shift.", "The defect's levels aren't settled, since r²SCAN puts Lu's 4f levels so high that they make much of the valence-band top, and would take a hole that belongs elsewhere.", "What follows is what came out all the same, and none of it is settled. As the Fermi level rises through the gap, the defect's charge goes from 0 to −2. (0/−2) lies 1.48 eV above the valence-band top and 4.47 eV below the conduction-band bottom. It takes more than one electron at once (negative U), and there the charge −1 lies 0.14 eV higher with its hole self-trapped (and its self-interaction taken out).", "At a charge of −2, it has 1 Zr at 2.09 Å, 3 Lu at 2.17 to 2.21 Å and 3 O at 2.53 Å. At a charge of 0, it has 1 O at 1.49 Å.", "Formation energy, not settled: −0.51 eV with the Fermi level in mid-gap (2.48 eV at the valence-band top and −6.46 eV at the conduction-band bottom), under the conditions of growth that favour the defect most, with a chemical potential, counted from the element at 0 K, of −1.10 eV for O, in equilibrium with O₂ gas at 1000 K and 1 bar. Under the conditions that favour it least, it costs 4.42 eV more. Where the energy is below zero, the defect would form until it had moved the Fermi level.", "At a charge of −1 the defect can capture an electron from the conduction-band bottom, which frees 4.62 eV. Its luminescence isn't settled, since its levels aren't, so these numbers are only for information. The atoms then move, by 3.7 amu^½ Å in mass-weighted distance, and give 1.25 eV to phonons, so the emission peaks at 3.36 eV. Of that relaxation, 0.32 eV is the correction for the cell's size, mostly for the ions' polarisation beyond it. The motion and its forces are only those within the cell. By the forces that set off that motion, the phonons' mean energy is 55 meV, and so the Huang–Rhys factor is 23. That makes the band 0.62 eV wide at half its height in the cold, and 0.70 eV at 300 K. The two states' parabolas cross 2.3 eV up, which is the classical barrier to capture without light. Any error in HSE06's gap passes into these energies. This capture is at the level (−1/−2), 1.34 eV above the valence-band top and 4.62 eV below the conduction-band bottom. That isn't among the levels above, since the state at a charge of −1 misses being stable by 0.14 eV where it comes nearest. In that state the hole traps itself. It is shared by two O, which close from 2.53 to 2.26 Å and hold 45% and 25% of its orbital.", "No run was made at a positive charge, since the search stops where PBEsol shows no level of the defect's own for more holes, so such a state isn't ruled out.", "Another form of this crystal is 2 meV per atom lower, so this one may be unstable to a distortion that this supercell can't hold."], "on_the_method": {"known_error": "This sort of defect wasn't checked systematically, but donors' levels deeper than 0.1 eV were 0.4 eV from measured ones on average, and anion vacancies' 0.6 eV; formation energies were 0.5 eV off for Schottky and Frenkel pairs, nearly all in halides, and a like calculation of neutral oxygen vacancies was 0.8 eV off."}}, "run_times": {"this_property": ["Our DFT code, r²SCAN single point (19 atoms, 48 k-points): 23 s on 4 vCPUs (AMD EPYC).", "Our DFT code, HSE06 single point with band energies (19 atoms, 3×3×3 k-mesh, bands at 9 k-points): 3.9 min on 16 vCPUs (AMD EPYC).", "Our DFT code, r²SCAN single point with band energies (19 atoms, 100 k-points, bands at 4 k-points): 18 s on 16 vCPUs (AMD EPYC).", "Our DFT code, r²SCAN DFPT Γ-point phonons, permittivity and Born charges with their ground state (19 atoms, 48 k-points, further k-points of its own for the field's response): 88 s on 16 vCPUs (AMD EPYC).", "pydefect, finite-size charge corrections, 15 runs: 2 to 7 s each on 4 vCPUs (AMD EPYC), summing to 54 s.", "Its runs, timed or not, include those on the perfect crystal, and any on an element, but not those behind its hull of competing phases."]}}